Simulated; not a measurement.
{"formula": "NdTm3S6", "space_group": "P2_1/m", "property": "band gap under pressure", "method": {"name": "r²SCAN, from cells of slightly less and more volume with the shape and atoms relaxed, at 0 K", "program": "our DFT code", "known_error": "In our tests of r²SCAN on nine mostly stiff crystals without moments, the gap's dE/d ln V was on average 1.0 eV from the measured one and its dE/dP 7 meV per GPa, though a soft crystal's error per GPa can be many times that; none of those tests used our PAW files with 4f in the core."}, "notes": ["With 4f held in the core, the band edges are those of the other electrons, and the real crystal may have a 4f level between them.", "The remaining notes are on the crystal's structure and ground state.", "Nd and Tm are calculated as trivalent, with their 4f electrons held in the core, so those moments and levels are left out. Their PAW files are pslibrary's, regenerated with an added f projector that was set by agreement with VASP.", "Tm's empty 4f level may really lie below the conduction band, and narrow the gap.", "The gap in r²SCAN is typically 20 to 30% too narrow, by our tests."], "values": {"gap_slope_with_pressure_meV_per_GPa": -36.5, "gap_slope_with_log_volume_eV": 2.93, "least_direct_gap_slope_with_log_volume_eV": 2.93, "hydrostatic_bulk_modulus_GPa": 80.3}, "structure": {"cell": {"a": 10.956, "b": 3.937, "c": 11.219, "beta": 108.9}, "sites": [["Nd", "2e", 0.0495, 0.25, 0.1957], ["Tm", "2e", 0.1614, 0.25, 0.5871], ["Tm", "2e", 0.4419, 0.25, 0.333], ["Tm", "2e", 0.6798, 0.25, 0.0017], ["S", "2e", 0.1193, 0.25, 0.9637], ["S", "2e", 0.394, 0.25, 0.558], ["S", "2e", 0.4775, 0.25, 0.1118], ["S", "2e", 0.7332, 0.25, 0.7714], ["S", "2e", 0.8019, 0.25, 0.2513], ["S", "2e", 0.9183, 0.25, 0.5925]], "relaxed_in": "r²SCAN", "starting_structure": "a calculated one from the Materials Project"}, "ground_state": {"method": "r²SCAN", "program": "our DFT code", "energy_above_hull_meV_per_atom": 0, "band_gap_eV": 1.32, "magnetic_order_without_4f_moments": "none"}, "notes_on_the_results": {"notes": ["With 2% less and more volume (steps of 0.02 in ln V), and the shape and atoms relaxed, the pressure changes by +1.68 and −1.54 GPa, which is a bulk modulus of 80.3 GPa. Each 1% of volume changes a by 0.38%, b by 0.36% and c by 0.26%, and the angles too.", "The r²SCAN gap changes by −60 meV when squeezed and by +57 meV when stretched, so dE/d ln V is 2.93 eV and dE/dP is −36.5 meV per GPa.", "The gap stays direct, so the least direct gap has nearly the same slope."]}, "run_times": {"this_property": ["Our DFT code, r²SCAN relaxation in a fixed cell, 7 runs (20 atoms, 90 k-points): from 18 s (3 steps) to 34 s (4 steps) on 16 vCPUs (AMD EPYC), summing to 3.1 min.", "Our DFT code, r²SCAN single point with band energies, 3 runs (20 atoms, bands at 32 k-points): from 9 s to 15 s (both of those: 24 k-points) on 16 vCPUs (AMD EPYC), summing to 36 s.", "Together these used 59 vCPU-minutes."]}}